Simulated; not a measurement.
{"series": "Crystals in P6/mmm with 2+3 Pt and 1 X in the primitive cell: Hall coefficients", "what_changes": "the element X, and at times its site or the structure's type", "about": "These values are gathered from the members' own records, and the series may have further members that aren't given here. A pair of members is compared in the methods that have both. The methods disagree on it if two put it in opposite orders, each by more than any stated margin, and it's otherwise too close to tell if one is within that margin. Signs are counted likewise. A percentage is null where the mean size is within the margin. Agreement between methods doesn't show that they're right.", "quantities": [{"quantity": "the mean weak-field Hall coefficient at 295 K, for equal mean free paths, in 1e-10 m³/C", "methods_and_checks": ["Plane-wave PAW DFT, on perfect crystals at zero pressure, some of which may really be disordered, or stable only at another pressure or temperature. The main method is r²SCAN. Every method takes the main one's 0 K lattice. The transport is semiclassical, and the scattering isn't calculated: all states are assumed to have equal paths. The mean is a third of the Hall tensor's trace, and is negative for electrons. Our Hall coefficients missed their lab check, which was fixed beforehand for equal paths. In 15 nonmagnetic compounds at room temperature, two of them silicides and none an aluminide, the main method's differed from the measured ones by a median 59%, with one sign wrong, and 5 of 14 elements' signs were wrong too. For equal times the compounds' differed by 57%, with no sign wrong. With the phonons' own scattering they differed by 39%, with no sign wrong, in the 14 that gave a value. Most of the measurements are of films or were read off figures, and three doubtful ones were left out. Other studies of three of our worst misses, which we looked for only afterwards, differ from those used by up to tenfold and lie nearer to ours, so these figures may overstate our errors up to twofold."], "members": [{"member": "CaPt5 (P6/mmm)", "note": "In HSE06 the program warned of a possible lower state, with a gap or unpaired spins, though true metals can get that warning too. None was searched for. The mean Hall coefficient's sign depends on the scattering: r²SCAN's for equal paths is the opposite of that for equal times, and so may be wrong. In r²SCAN its bands' parts of the mean Hall coefficient for equal paths nearly cancel, so unequal scattering could change even its sign.", "r²SCAN": -1.54, "PBEsol": -1.52, "LAK": -1.58, "HSE06": -1.82, "r²SCAN with spin–orbit coupling": -0.074}, {"member": "SrPt5 (P6/mmm)", "note": "In HSE06 the program warned of a possible lower state, with a gap or unpaired spins, though true metals can get that warning too. None was searched for. The mean Hall coefficient's sign depends on the scattering: r²SCAN's for equal paths is the opposite of that for equal times, and so may be wrong. In r²SCAN its bands' parts of the mean Hall coefficient for equal paths nearly cancel, so unequal scattering could change even its sign.", "r²SCAN": -1.56, "PBEsol": -1.6, "LAK": -1.53, "HSE06": -1.79, "r²SCAN with spin–orbit coupling": -0.381}, {"member": "BaPt5 (P6/mmm)", "note": "In HSE06 the program warned of a possible lower state, with a gap or unpaired spins, though true metals can get that warning too. None was searched for. The mean Hall coefficient's sign depends on the scattering: r²SCAN's for equal paths is the opposite of that for equal times, and so may be wrong. At 0 K, finer settings move r²SCAN's Hall tensor for equal paths by over 5% of its largest component. In r²SCAN its bands' parts of the mean Hall coefficient for equal paths nearly cancel, so unequal scattering could change even its sign. In PBEsol the Hall tensor's terms change sharply with energy, which our row of energies may not resolve, so at 295 K it may be 10% off or more.", "r²SCAN": -0.174, "PBEsol": -0.496, "LAK": 0.219, "HSE06": 0.346, "r²SCAN with spin–orbit coupling": 0.086}, {"member": "LaPt5 (P6/mmm)", "note": "In HSE06 the program warned of a possible lower state, with a gap or unpaired spins, though true metals can get that warning too. None was searched for. In r²SCAN its bands' parts of the mean Hall coefficient for equal paths nearly cancel, so unequal scattering could change even its sign. In r²SCAN its ρλ differs 2.1-fold between directions, so a polycrystal's Hall coefficient can lie far from this mean.", "r²SCAN": 1.04, "PBEsol": 0.933, "LAK": 0.982, "HSE06": 0.648, "r²SCAN with spin–orbit coupling": 2.94}], "agreement": {"margin": 0.05, "all methods": {"on_each_member's_sign": {"agree": 3, "disagree": 1}, "on_each_pair's_order": {"agree": 5, "disagree": 0, "too_close_to_tell": 1}}, "PBEsol against r²SCAN": {"on_each_member's_sign": {"agree": 4, "disagree": 0}, "on_each_pair's_order": {"agree": 5, "disagree": 0, "too_close_to_tell": 1}, "mean_difference": -0.112, "mean_absolute_difference_as_percent_of_the_mean_size": 11.3, "mean_absolute_difference_in_changes_between_members_as_percent_of_their_mean_size": 11.9}, "LAK against r²SCAN": {"on_each_member's_sign": {"agree": 3, "disagree": 1}, "on_each_pair's_order": {"agree": 5, "disagree": 0, "too_close_to_tell": 1}, "mean_difference": 0.0812, "mean_absolute_difference_as_percent_of_the_mean_size": 12.1, "mean_absolute_difference_in_changes_between_members_as_percent_of_their_mean_size": 15.5}, "HSE06 against r²SCAN": {"on_each_member's_sign": {"agree": 3, "disagree": 1}, "on_each_pair's_order": {"agree": 5, "disagree": 0, "too_close_to_tell": 1}, "mean_difference": -0.0955, "mean_absolute_difference_as_percent_of_the_mean_size": 33.0, "mean_absolute_difference_in_changes_between_members_as_percent_of_their_mean_size": 30.4}, "r²SCAN with spin–orbit coupling against r²SCAN": {"on_each_member's_sign": {"agree": 3, "disagree": 1}, "on_each_pair's_order": {"agree": 5, "disagree": 0, "too_close_to_tell": 1}, "mean_difference": 1.2, "mean_absolute_difference_as_percent_of_the_mean_size": 111.4, "mean_absolute_difference_in_changes_between_members_as_percent_of_their_mean_size": 56.8}}}, {"quantity": "the mean weak-field Hall coefficient at 295 K, for equal relaxation times, in 1e-10 m³/C", "methods_and_checks": ["Plane-wave PAW DFT, on perfect crystals at zero pressure, some of which may really be disordered, or stable only at another pressure or temperature. The main method is r²SCAN. Every method takes the main one's 0 K lattice. The transport is semiclassical, and the scattering isn't calculated: all states are assumed to have equal times. The mean is a third of the Hall tensor's trace, and is negative for electrons. Our Hall coefficients missed their lab check, which was fixed beforehand for equal paths. In 15 nonmagnetic compounds at room temperature, two of them silicides and none an aluminide, the main method's differed from the measured ones by a median 59%, with one sign wrong, and 5 of 14 elements' signs were wrong too. For equal times the compounds' differed by 57%, with no sign wrong. With the phonons' own scattering they differed by 39%, with no sign wrong, in the 14 that gave a value. Most of the measurements are of films or were read off figures, and three doubtful ones were left out. Other studies of three of our worst misses, which we looked for only afterwards, differ from those used by up to tenfold and lie nearer to ours, so these figures may overstate our errors up to twofold."], "members": [{"member": "CaPt5 (P6/mmm)", "note": "In HSE06 the program warned of a possible lower state, with a gap or unpaired spins, though true metals can get that warning too. None was searched for. The mean Hall coefficient's sign depends on the scattering: r²SCAN's for equal paths is the opposite of that for equal times, and so may be wrong. In r²SCAN its bands' parts of the mean Hall coefficient for equal paths nearly cancel, so unequal scattering could change even its sign.", "r²SCAN": 1.18, "PBEsol": 1.16, "LAK": 1.26, "HSE06": 0.57, "r²SCAN with spin–orbit coupling": 1.77}, {"member": "SrPt5 (P6/mmm)", "note": "In HSE06 the program warned of a possible lower state, with a gap or unpaired spins, though true metals can get that warning too. None was searched for. The mean Hall coefficient's sign depends on the scattering: r²SCAN's for equal paths is the opposite of that for equal times, and so may be wrong. In r²SCAN its bands' parts of the mean Hall coefficient for equal paths nearly cancel, so unequal scattering could change even its sign.", "r²SCAN": 1.15, "PBEsol": 1.07, "LAK": 1.3, "HSE06": 0.669, "r²SCAN with spin–orbit coupling": 1.42}, {"member": "BaPt5 (P6/mmm)", "note": "In HSE06 the program warned of a possible lower state, with a gap or unpaired spins, though true metals can get that warning too. None was searched for. The mean Hall coefficient's sign depends on the scattering: r²SCAN's for equal paths is the opposite of that for equal times, and so may be wrong. At 0 K, finer settings move r²SCAN's Hall tensor for equal paths by over 5% of its largest component. In r²SCAN its bands' parts of the mean Hall coefficient for equal paths nearly cancel, so unequal scattering could change even its sign. In PBEsol the Hall tensor's terms change sharply with energy, which our row of energies may not resolve, so at 295 K it may be 10% off or more.", "r²SCAN": 1.81, "PBEsol": 1.52, "LAK": 2.14, "HSE06": 1.79, "r²SCAN with spin–orbit coupling": 0.849}, {"member": "LaPt5 (P6/mmm)", "note": "In HSE06 the program warned of a possible lower state, with a gap or unpaired spins, though true metals can get that warning too. None was searched for. In r²SCAN its bands' parts of the mean Hall coefficient for equal paths nearly cancel, so unequal scattering could change even its sign. In r²SCAN its ρλ differs 2.1-fold between directions, so a polycrystal's Hall coefficient can lie far from this mean.", "r²SCAN": 1.36, "PBEsol": 1.36, "LAK": 1.32, "HSE06": 1.2, "r²SCAN with spin–orbit coupling": 2.35}], "agreement": {"margin": 0.05, "all methods": {"on_each_member's_sign": {"agree": 4, "disagree": 0}, "on_each_pair's_order": {"agree": 1, "disagree": 4, "too_close_to_tell": 1}}, "PBEsol against r²SCAN": {"on_each_member's_sign": {"agree": 4, "disagree": 0}, "on_each_pair's_order": {"agree": 5, "disagree": 0, "too_close_to_tell": 1}, "mean_difference": -0.0975, "mean_absolute_difference_as_percent_of_the_mean_size": 7.1, "mean_absolute_difference_in_changes_between_members_as_percent_of_their_mean_size": 43.1}, "LAK against r²SCAN": {"on_each_member's_sign": {"agree": 4, "disagree": 0}, "on_each_pair's_order": {"agree": 4, "disagree": 0, "too_close_to_tell": 2}, "mean_difference": 0.13, "mean_absolute_difference_as_percent_of_the_mean_size": 10.9, "mean_absolute_difference_in_changes_between_members_as_percent_of_their_mean_size": 54.6}, "HSE06 against r²SCAN": {"on_each_member's_sign": {"agree": 4, "disagree": 0}, "on_each_pair's_order": {"agree": 5, "disagree": 0, "too_close_to_tell": 1}, "mean_difference": -0.318, "mean_absolute_difference_as_percent_of_the_mean_size": 23.1, "mean_absolute_difference_in_changes_between_members_as_percent_of_their_mean_size": 96.8}, "r²SCAN with spin–orbit coupling against r²SCAN": {"on_each_member's_sign": {"agree": 4, "disagree": 0}, "on_each_pair's_order": {"agree": 2, "disagree": 3, "too_close_to_tell": 1}, "mean_difference": 0.222, "mean_absolute_difference_as_percent_of_the_mean_size": 51.1, "mean_absolute_difference_in_changes_between_members_as_percent_of_their_mean_size": 285.8}}}, {"quantity": "the transverse magnetoresistance at 295 K, in 10 T and for a path of 10 nm, in %", "methods_and_checks": ["Plane-wave PAW DFT, on perfect crystals at zero pressure, some of which may really be disordered, or stable only at another pressure or temperature. The main method is r²SCAN. Every method takes the main one's 0 K lattice. The transport is semiclassical, and the scattering isn't calculated: all states are assumed to have equal paths. It's a mean over three axes at right angles, and has no lab check."], "members": [{"member": "CaPt5 (P6/mmm)", "note": "In HSE06 the program warned of a possible lower state, with a gap or unpaired spins, though true metals can get that warning too. None was searched for.", "r²SCAN": 2.5, "PBEsol": 2.5, "LAK": 2.5, "HSE06": 2.7, "r²SCAN with spin–orbit coupling": 1.6}, {"member": "SrPt5 (P6/mmm)", "note": "In HSE06 the program warned of a possible lower state, with a gap or unpaired spins, though true metals can get that warning too. None was searched for.", "r²SCAN": 2.5, "PBEsol": 2.5, "LAK": 2.5, "HSE06": 2.5, "r²SCAN with spin–orbit coupling": 1.7}, {"member": "BaPt5 (P6/mmm)", "note": "In HSE06 the program warned of a possible lower state, with a gap or unpaired spins, though true metals can get that warning too. None was searched for.", "r²SCAN": 3.3, "PBEsol": 3.2, "LAK": 3.2, "HSE06": 3.1, "r²SCAN with spin–orbit coupling": 2.3}, {"member": "LaPt5 (P6/mmm)", "note": "In HSE06 the program warned of a possible lower state, with a gap or unpaired spins, though true metals can get that warning too. None was searched for.", "r²SCAN": 3.5, "PBEsol": 3.4, "LAK": 3.5, "HSE06": 3.5, "r²SCAN with spin–orbit coupling": 2.6}], "agreement": {"margin": 0.01, "all methods": {"on_each_member's_sign": {"agree": 4, "disagree": 0}, "on_each_pair's_order": {"agree": 5, "disagree": 1}}, "PBEsol against r²SCAN": {"on_each_member's_sign": {"agree": 4, "disagree": 0}, "on_each_pair's_order": {"agree": 5, "disagree": 0, "too_close_to_tell": 1}, "mean_difference": -0.05, "mean_absolute_difference_as_percent_of_the_mean_size": 1.7, "mean_absolute_difference_in_changes_between_members_as_percent_of_their_mean_size": 10.5}, "LAK against r²SCAN": {"on_each_member's_sign": {"agree": 4, "disagree": 0}, "on_each_pair's_order": {"agree": 5, "disagree": 0, "too_close_to_tell": 1}, "mean_difference": -0.025, "mean_absolute_difference_as_percent_of_the_mean_size": 0.8, "mean_absolute_difference_in_changes_between_members_as_percent_of_their_mean_size": 7.9}, "HSE06 against r²SCAN": {"on_each_member's_sign": {"agree": 4, "disagree": 0}, "on_each_pair's_order": {"agree": 5, "disagree": 0, "too_close_to_tell": 1}, "mean_difference": 0.0, "mean_absolute_difference_as_percent_of_the_mean_size": 3.4, "mean_absolute_difference_in_changes_between_members_as_percent_of_their_mean_size": 31.6}, "r²SCAN with spin–orbit coupling against r²SCAN": {"on_each_member's_sign": {"agree": 4, "disagree": 0}, "on_each_pair's_order": {"agree": 5, "disagree": 0, "too_close_to_tell": 1}, "mean_difference": -0.9, "mean_absolute_difference_as_percent_of_the_mean_size": 30.5, "mean_absolute_difference_in_changes_between_members_as_percent_of_their_mean_size": 15.8}}}]}